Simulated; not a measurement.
{"formula": "Sr4Ru4O11", "space_group": "Pm", "property": "electric field gradients and quadrupole couplings", "method": {"name": "r²SCAN", "program": "dft", "known_error": "In our tests on 74 crystals, none a known magnet or with a U, 83 quadrupole couplings lay typically 10% from the measured ones, but small ones can be far off, and in four salts with nearly degenerate d orbitals Fe's Mössbauer splittings were mostly 1.6 to 3 times too large."}, "notes": ["The gradients are for atoms at rest. Vzz is the tensor's principal value of largest size. A coupling is the size of eQVzz/h, for the isotope's tabulated quadrupole moment Q (Stone, IAEA, INDC(NDS)-0833, 2021). A site's number counts its element's sites in the structure's order.", "The gradients are those of the magnetic state, whose order, uneven filling of the orbitals or slight distortion can give a site a gradient or an asymmetry that the structure's symmetry forbids. Where it makes a site's atoms differ, the largest is given. An NQR line leaves out the hyperfine field of that order, which would split it.", "The remaining notes are on the crystal's structure and ground state.", "Without a U, r²SCAN can turn an insulating oxide or halide with moments into a metal.", "r²SCAN can give a metal moments that are too large, or that the real one lacks, and can choose the wrong order."], "caution": "The crystal's structure or ground state is in some doubt; see the notes after the results.", "values": {"sites": {"Sr1": {"Vzz_1e21_V_per_m2": -2.64, "asymmetry": 0.54, "isotope": "87Sr", "quadrupole_coupling_size_MHz": 19.5, "highest_NQR_line_MHz": 3.17}, "Sr2": {"Vzz_1e21_V_per_m2": -4.03, "asymmetry": 0.68, "isotope": "87Sr", "quadrupole_coupling_size_MHz": 29.7, "highest_NQR_line_MHz": 4.76}, "Sr3": {"Vzz_1e21_V_per_m2": 6.05, "asymmetry": 0.25, "isotope": "87Sr", "quadrupole_coupling_size_MHz": 44.6, "highest_NQR_line_MHz": 7.4}, "Sr4": {"Vzz_1e21_V_per_m2": 7.3, "asymmetry": 0.2, "isotope": "87Sr", "quadrupole_coupling_size_MHz": 53.8, "highest_NQR_line_MHz": 8.94}, "Ru1": {"Vzz_1e21_V_per_m2": -2.48, "asymmetry": 0.61, "isotope": "101Ru", "quadrupole_coupling_size_MHz": 27.6, "highest_NQR_line_MHz": 7.8}, "Ru2": {"Vzz_1e21_V_per_m2": 3.15, "asymmetry": 0.44, "isotope": "101Ru", "quadrupole_coupling_size_MHz": 35.1, "highest_NQR_line_MHz": 10.2}, "O1": {"Vzz_1e21_V_per_m2": 9.35, "asymmetry": 0.03, "Vzz_axis": "along b (towards a neighbouring Ru)", "isotope": "17O", "quadrupole_coupling_size_MHz": 5.79, "highest_NQR_line_MHz": 1.74}, "O2": {"Vzz_1e21_V_per_m2": 15.6, "asymmetry": 0.04, "Vzz_axis": "along b (towards a neighbouring Ru)", "isotope": "17O", "quadrupole_coupling_size_MHz": 9.66, "highest_NQR_line_MHz": 2.9}, "O3": {"Vzz_1e21_V_per_m2": 10.1, "asymmetry": 0.08, "Vzz_axis": "along b (towards a neighbouring Ru)", "isotope": "17O", "quadrupole_coupling_size_MHz": 6.28, "highest_NQR_line_MHz": 1.88}, "O4": {"Vzz_1e21_V_per_m2": 9.04, "asymmetry": 0.23, "Vzz_axis": "towards a neighbouring Ru", "isotope": "17O", "quadrupole_coupling_size_MHz": 5.6, "highest_NQR_line_MHz": 1.66}, "O5": {"Vzz_1e21_V_per_m2": 8.97, "asymmetry": 0.23, "Vzz_axis": "towards a neighbouring Ru", "isotope": "17O", "quadrupole_coupling_size_MHz": 5.55, "highest_NQR_line_MHz": 1.65}, "O6": {"Vzz_1e21_V_per_m2": 9.0, "asymmetry": 0.19, "Vzz_axis": "towards a neighbouring Ru", "isotope": "17O", "quadrupole_coupling_size_MHz": 5.57, "highest_NQR_line_MHz": 1.66}, "O7": {"Vzz_1e21_V_per_m2": 8.95, "asymmetry": 0.26, "Vzz_axis": "towards a neighbouring Ru", "isotope": "17O", "quadrupole_coupling_size_MHz": 5.54, "highest_NQR_line_MHz": 1.64}}}, "structure": {"cell": {"a": 5.55, "b": 7.868, "c": 5.564, "beta": 90.17}, "sites": [["Sr", "1a", 0, 0, 0], ["Sr", "1a", 0.5003, 0, 0.4877], ["Sr", "1b", 0.0438, 0.5, 0.9835], ["Sr", "1b", 0.5416, 0.5, 0.4821], ["Ru", "2c", 0.0206, 0.2531, 0.4913], ["Ru", "2c", 0.5211, 0.2559, 0.9883], ["O", "1a", 0.0295, 0, 0.5505], ["O", "1a", 0.5175, 0, 0.9432], ["O", "1b", 0.0088, 0.5, 0.4276], ["O", "2c", 0.2438, 0.2343, 0.2113], ["O", "2c", 0.3006, 0.2892, 0.7154], ["O", "2c", 0.7401, 0.2287, 0.2684], ["O", "2c", 0.7939, 0.2843, 0.7699]], "relaxed_in": "r²SCAN", "starting_structure": "a calculated one from the Open Quantum Materials Database"}, "ground_state": {"method": "r²SCAN", "program": "dft", "energy_above_hull_meV_per_atom": 103, "magnetic_order": "ferromagnetic"}, "notes_on_the_results": {"notes": ["By Löwdin's projections, O1's p orbital along the axis of Vzz holds 1.50 electrons, and the two across it 1.72 each on average; O2's p orbital along the axis of Vzz holds 1.37 electrons, and the two across it 1.75 each on average; O3's p orbital along the axis of Vzz holds 1.48 electrons, and the two across it 1.72 each on average. These counts move charge from anions to cations, so they compare only between sites with like neighbours, and to about 0.03 electron. In our tests such counts followed large changes of a gradient, but not always those of about 10%.", "At Sr1, Sr2, Sr3, Sr4, Ru1 and Ru2, a coarser mesh of k-points may change the gradient by up to a quarter, or by 0.04 × 10²¹ V/m² where it is small.", "The remaining notes are on the crystal's structure and ground state.", "Another structure of this formula, one built by analogy with a form of Sr₄Fe₄O₁₁, in space group Cmmm, lies 14 meV per atom below the crystal.", "The ground state leaves out spin–orbit coupling, which is strong on Ru, and can change or remove the moments, and with them the order and any gap."]}, "run_times": {"this_property": ["r²SCAN single point with electric field gradients, 2 runs (19 atoms, spin-polarised): 2.0 min (400 k-points) and 3.5 min (768 k-points) on 16 vCPUs (AMD EPYC).", "r²SCAN single point (19 atoms, 432 k-points, spin-polarised): 2.9 min on 16 vCPUs (AMD EPYC).", "Together these used 2.2 vCPU-hours."]}}